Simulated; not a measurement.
{"material": "amorphous Y₄₉Zr₃₀Hf₂₁ oxide", "nominal_atomic_percent": {"Hf": 7.62, "O": 63.7, "Y": 17.79, "Zr": 10.89}, "how_its_cells_were_made": "The learned potential PET-MAD-S 1.6 cooled 6 melts of about 101 atoms (starting temperature 4100 to 4500 K) at 90 to 98 K/ps, with its pressure corrected to DFT's, to 45% of their starting temperature, and then to 300 K in a few ps. VASP, in r²SCAN+rVV10 without spin, then relaxed each glass's atoms and volume at 0 K. Springs kept the hot anions from pairing. So fast a quench leaves more disorder than a real glass has, and the composition may really crystallise or unmix.", "cells": 6, "density": {"method": "The volume that VASP's r²SCAN+rVV10 gave after the learned potential's quench.", "known_error": "It was 4% from the measured density (root mean square) in 45 oxide glasses and dense films.", "g_per_cm3": 6.15}, "thermal_conductivity": {"method": "Calculated by the harmonic theory of Allen and Feldman, in r²SCAN+rVV10 without spin, by our plane-wave PAW DFT code. That relaxed each cell's atoms again at its volume, to 0.003 eV/Å, and found its force constants by perturbation theory, at 500 eV and Γ. They were interpolated to 4×4×4 wavevectors, with the long-ranged forces of the Born charges. A mode's diffusivity sums its couplings to the others by the heat flux, and we gave that sum's delta function a Gaussian's standard deviation of 1 to 1.1 meV, which is four spacings of the lower half of the modes. The modes have Bose–Einstein statistics, and the structure is frozen at every temperature. Anharmonicity, the long free paths of sound waves, any electrons' heat and a film's interfaces are left out.", "known_error": "It usually reads low, and it failed its check on films. For about 55 bulk oxide glasses at room temperature, it gave a median 0.8 of the measured value, and 0.65 to 1.1 for eight in ten. About a quarter of those were measured as diffusivities, which we multiplied by our own heat capacities. For 19 oxide and nitride films the median was 0.8 too, but that range was 0.5 to 1.6, and it predicted the changes between one laboratory's films no better than assuming none. In–Zn and In–Ga–Zn oxides read 0.45 to 0.75, and no oxide of Hf or Zr could be checked. Other temperatures are nearly unchecked, and the cold values can be much lower still, as Si₃N₄'s was at 100 K.", "numerical_tests": "In tests on three to fourteen oxide cells each, other k-points, a higher cutoff or HSE06 moved the value at 300 K by under 2%. Twice the atoms moved Al₂O₃'s by 2%, and SiO₂'s by −1 ± 8%. VASP's force constants, with our own sum, agreed within 3% in two cells.", "cautions": ["Some of these results are doubtful; see the notes after them."], "at_300_k_w_per_m_k": 0.91, "its_standard_error_over_the_cells": 0.02, "by_cell_at_300_k_w_per_m_k": {"1": 0.858, "2": 0.964, "3": 0.864, "4": 0.945, "5": 0.897, "6": 0.931}, "thermal_diffusivity_at_300_k_mm2_per_s": 0.375, "by_temperature_w_per_m_k": {"100 K": 0.465, "150 K": 0.643, "200 K": 0.767, "250 K": 0.851, "300 K": 0.91, "400 K": 0.98, "500 K": 1.02, "600 K": 1.04}, "notes_on_the_results": {"cautions": ["In cell 2, the Bragg reflections are near or over our limit for a glass, so there may be some crystalline order.", "In cell 1, some interpolated modes away from Γ are imaginary, and are left out."]}}, "minimum_thermal_conductivity": {"method": "Cahill and Pohl's formula, for comparison, with the speeds of sound from Voigt's averages of VASP's r²SCAN+rVV10 elastic constants. For those a learned potential proposed how the ions follow a strain.", "known_error": "For about 75 oxides and nitrides, the value at 300 K was a median 1.0 times the measured one, and 0.7 to 1.6 for eight in ten. Such cells' Young's moduli average about a fifth under the measured ones, so the speeds are probably a tenth low.", "longitudinal_and_transverse_speeds_km_per_s": [5.35, 2.79], "at_300_k_w_per_m_k": 0.95, "at_high_temperature_w_per_m_k": 1.1}, "thermodynamics": {"method": "Our harmonic sums over the same r²SCAN+rVV10 modes of our DFT code, at constant volume.", "known_error": "They weren't checked against measurements. They leave out anharmonicity, expansion, the glass transition and the configurational entropy.", "heat_capacity_j_per_g_k": {"100 K": 0.164, "150 K": 0.25, "200 K": 0.315, "250 K": 0.361, "300 K": 0.394, "400 K": 0.434, "500 K": 0.457, "600 K": 0.47}, "vibrational_entropy_at_300_k_j_per_k_and_mole_of_atoms": 20.6, "zero_point_energy_mev_per_atom": 63.5}, "vibrations": {"method": "Our sums over the same harmonic r²SCAN+rVV10 modes and Allen–Feldman diffusivities of our DFT code, with the cells pooled. A participation ratio is 1 where all atoms share a mode's energy equally.", "known_error": "They weren't checked against measurements. In four cells of various glasses, VASP's wavenumbers agreed within about 5 cm⁻¹ (root mean square). So small a cell describes the lowest band poorly, and overstates a localised mode's participation ratio.", "columns": ["per cent of the modes", "their mean diffusivity in mm²/s", "per cent of the conductivity at 300 K", "their mean participation ratio at Γ", "per cent of the infrared intensity at Γ, by the Born charges of every cell"], "by_wavenumber_per_cm": {"0 to 50": [1.6, 1.025, 5.5, 0.18, 0.2], "50 to 100": [6.8, 0.578, 13.3, 0.27, 0.9], "100 to 150": [10.2, 0.479, 16.1, 0.29, 1.9], "150 to 200": [9.7, 0.428, 13.3, 0.35, 4.1], "200 to 250": [9.2, 0.366, 10.4, 0.4, 7.6], "250 to 300": [9.0, 0.308, 8.2, 0.42, 13.0], "300 to 350": [8.2, 0.295, 6.8, 0.4, 18.0], "350 to 400": [8.1, 0.296, 6.3, 0.35, 16.3], "400 to 450": [7.9, 0.295, 5.7, 0.34, 13.2], "450 to 500": [7.4, 0.281, 4.7, 0.33, 8.7], "500 to 550": [6.3, 0.274, 3.6, 0.3, 6.9], "550 to 600": [4.8, 0.276, 2.5, 0.29, 3.4], "600 to 650": [3.5, 0.272, 1.6, 0.27, 2.3], "650 to 700": [3.0, 0.268, 1.2, 0.22, 1.5], "700 to 750": [2.7, 0.174, 0.6, 0.13, 1.3], "750 to 800": [1.3, 0.087, 0.1, 0.08, 0.6], "800 to 850": [0.3, 0.039, 0.0, 0.05, 0.2]}}, "dielectric_response": {"method": "Perturbation theory in r²SCAN+rVV10 by our DFT code, on a shifted 2×2×2 mesh, with the ions' part from the harmonic modes at Γ. One soft mode can dominate that part in a cell, so these are medians over every cell.", "known_error": "These weren't themselves checked against measurements. In 356 oxide cells both constants were a median 2% above those of a method in VASP, whose static constant erred by about 25% against measured oxides. That one was 1.6 to 1.8 times too high for five of nine films with much La or Zr, and only 0.4 to 0.6 of the four highest measured constants, those of Nb₂O₅, SrTa₂O₆, LaLuO₃ and a bismuth borate.", "electronic_dielectric_constant": 4.2, "static_dielectric_constant": 20.6, "mean_born_charges_e": {"Hf": 4.86, "O": -2.49, "Y": 3.85, "Zr": 4.91}}, "run_times": ["r²SCAN+rVV10 relaxation, perturbation theory with a field and Allen–Feldman sums in our DFT code, 6 runs (99 to 102 atoms): 506 to 858 s each on 16 vCPUs (AMD EPYC)."]}